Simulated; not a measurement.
{"formula": "Mg14NbSb", "space_group": "P-6m2", "property": "Bader charges", "method": {"name": "r²SCAN, with Bader's analysis of an all-electron density by linearised augmented plane waves (LAPW), on the structure that was relaxed by PAW", "program": "The DFT code, after a first analysis in the DFT code", "known_error": "LAPW is used since a first analysis by PAW showed a very flat density between the atoms. There a small change of the density can create, remove or multiply the electrons outside the atoms, and the DFT code warns that even a small error or strain can change an atom's charge by over 1 e. We give no figure for LAPW's own error, and these values are for one functional, one volume and one k-mesh, and for its default basis. A larger basis can still change or remove a faint maximum."}, "notes": ["Sites are numbered by element in the order of the structure's list, and are given only where an element's atoms differ by 0.05 e or more.", "A range is over the atoms of one site, which the magnetic order or its distortion makes unlike.", "A Bader charge is not an oxidation state: in a salt it's usually smaller, and in an alloy it also counts how the atoms share the space.", "Our own script averages the atoms' charges, and gives any maximum of the density on a bond between two like atoms of a non-metal or metalloid to those atoms.", "Electrons between the atoms, as in an electride, count as an atom's unless the density has a maximum there.", "The values leave out spin–orbit coupling.", "The remaining notes are on the crystal's structure and ground state.", "r²SCAN can give a metal moments that are too large, or that the real one lacks, and can choose the wrong order."], "caution": "The crystal's structure or ground state is in some doubt; see the notes after the results.", "structure": {"cell": {"a": 6.313, "c": 10.162}, "sites": [["Mg", "2g", 0, 0, 0.2474], ["Mg", "3j", 0.8319, 0.1681, 0], ["Mg", "3k", 0.8341, 0.1659, 0.5], ["Mg", "6n", 0.4959, 0.5041, 0.2453], ["Nb", "1c", "1/3", "2/3", 0], ["Sb", "1d", "1/3", "2/3", 0.5]], "relaxed_in": "r²SCAN", "starting_structure": "a calculated one from the Alexandria database"}, "values": {"mean_charges_e": {"Mg": 0.66, "Nb": -6.11, "Sb": -2.72}, "charges_of_unlike_sites_e": {"Mg1": -0.19, "Mg2": 1.02, "Mg3": {"from": -0.35, "to": 0.31}, "Mg4": 1.04}, "mean_basin_volumes_Å3": {"Mg": 15.6, "Nb": 79.4, "Sb": 50.0}, "electrons_outside_the_atoms_per_formula_unit": 0.34}, "ground_state": {"method": "r²SCAN", "program": "dft", "energy_above_hull_meV_per_atom": 106, "magnetic_order": "antiferromagnetic"}, "notes_on_the_results": {"notes": ["The density has maxima away from the nuclei, whose 0.34 electrons per formula unit belong to no atom.", "Those maxima are faint: on the way to a nearby nucleus the density falls by at most 0.71%. The charges of a formula unit's atoms add up to the electrons outside the atoms, and so depend on them too.", "Without the faint maxima, the charge of one of Mg's sites would be about 0.11 e lower, by a rough estimate that shares each maximum equally among its nearest atoms.", "No other run in this record confirms LAPW's figures.", "The LAPW run was spin-polarised, and its cell of 32 atoms ended with an absolute magnetisation of 5.24 μB, for the first analysis's 5.18.", "The remaining notes are on the crystal's structure and ground state.", "Learned potentials relaxed some other structures of this formula and put them higher, and DFT didn't calculate them, so one may still be lower.", "A non-collinear magnetic order, of which none was calculated, is likely to be lower.", "In its magnetic order, a distortion strains the crystal by up to 0.2% and shifts atoms by up to 0.02 Å, which is averaged out in the structure that is given."]}, "run_times": {"this_property": ["r²SCAN single point with Bader charges (32 atoms, 324 k-points, spin-polarised): 8.1 min on 16 vCPUs (Intel Xeon).", "r²SCAN all-electron LAPW single point with Bader charges (32 atoms, 324 k-points, spin-polarised): 4.6 min on 16 vCPUs (Intel Xeon).", "Together these used 3.4 vCPU-hours."]}}